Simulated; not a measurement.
{"formula": "CaMg14FeO16", "space_group": "P4/mmm", "property": "altermagnetism and spin splitting", "method": {"name": "r²SCAN+U (U = 2.5 eV on Fe)", "program": "dft", "known_error": "Its classing of a given order agreed with a second analysis for all 137 antiferromagnets in our tests, so it is as sure as the calculated order and structure."}, "notes": ["The remaining notes are on the crystal's structure and ground state.", "In our tests on oxides, the gap in r²SCAN with a U missed measured ones by 0.5 eV on average, and was about as often too wide as too narrow.", "r²SCAN+U can choose the wrong magnetic order, or give one to a crystal that really has none."], "caution": "The crystal's structure or ground state is in some doubt; see the notes after the results.", "structure": {"cell": {"a": 8.524, "c": 4.263}, "sites": [["Ca", "1a", 0, 0, 0], ["Mg", "2f", 0, 0.5, 0], ["Mg", "4j", 0.2535, 0.2535, 0], ["Mg", "4m", 0.2556, 0, 0.5], ["Mg", "4o", 0.248, 0.5, 0.5], ["Fe", "1c", 0.5, 0.5, 0], ["O", "1b", 0, 0, 0.5], ["O", "1d", 0.5, 0.5, 0.5], ["O", "2e", 0, 0.5, 0.5], ["O", "4k", 0.2507, 0.2507, 0.5], ["O", "4l", 0.2632, 0, 0], ["O", "4n", 0.2464, 0.5, 0]], "relaxed_in": "r²SCAN+U (U = 2.5 eV on Fe)", "starting_structure": "a calculated one from the Materials Project"}, "values": {"is_altermagnet": false, "largest_spin_moment_within_a_sphere_μB": 3.45}, "ground_state": {"method": "r²SCAN+U", "program": "dft", "energy_above_hull_meV_per_atom": 43, "magnetic_order": "antiferromagnetic"}, "notes_on_the_results": {"notes": ["In the calculated order, spins are opposed in all of the Fe–Fe pairs at 4.26 Å. The real crystal's pattern can be another.", "It isn't an altermagnet, since a translation takes one spin's atoms to the other's, which makes the two spins' bands the same at every k-point. None of the orders that were searched is one.", "The remaining notes are on the crystal's structure and ground state.", "The lowest calculated mixture of competing phases rests on the fitted energy of Fe, with which that metal's compounds are usually off by 0.1 eV for each of its atoms, and seldom by over 0.3. Alloys and other metal-rich compounds of Fe are left out in r²SCAN+U, and one of them might lower the mixture."]}}